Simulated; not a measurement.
{"formula": "BaSrMo2O8", "space_group": "I-4m2", "property": "piezoelectric response", "method": {"name": "r²SCAN, from the Berry phases and stresses of strained cells, the Born charges and the vibrations at Γ, at 0 K", "program": "dft", "known_error": "In our tests of r²SCAN on three crystals like wurtzite, d₃₃ was 2 to 20% from the measured one, and a soft crystal's coefficients, or those whose electrons' and atoms' parts largely cancel, can be much further off."}, "notes": ["The coefficients are the independent ones of one domain, in Voigt's notation, with x along a and y in the plane of a and b. e is for a held strain, and d for a free crystal. Both change sign in the inverted crystal.", "The remaining notes are on the crystal's structure and ground state.", "In a wide-gap oxide of Ti, V, Nb, Ta, Mo or W, the gap in r²SCAN is typically 0 to 15% below the measured edge of absorption, by our tests."], "caution": "Some of these results are doubtful; see the notes after them.", "values": {"largest_longitudinal_e_C_per_m2": 0.05, "largest_longitudinal_d_pC_per_N": 1.3, "largest_shear_d_pC_per_N": 3.3, "size_of_hydrostatic_d_pC_per_N": 0.0, "largest_longitudinal_g_mV_m_per_N": 20.2, "largest_thickness_coupling_k2_percent": 0.0, "largest_shear_thickness_coupling_k2_percent": 0.3, "largest_clamped_film_e31f_C_per_m2": 0.09, "largest_harvesting_figure_GPa": 0.13, "e_C_per_m2": {"e15": 0.06, "e31": 0.01}, "d_pC_per_N": {"d15": 3.3, "d31": 0.1}, "elastic_constants_GPa": {"C11": 112, "C12": 20.7, "C13": 35.9, "C33": 144, "C44": 17.7, "C66": 2.2}}, "structure": {"cell": {"a": 7.859, "c": 6.988}, "sites": [["Ba", "2a", 0, 0, 0], ["Sr", "2c", 0, 0.5, 0.25], ["Mo", "2b", 0, 0, 0.5], ["Mo", "2d", 0, 0.5, 0.75], ["O", "8i", 0.18, 0, 0.6526], ["O", "8i", 0.3255, 0, 0.0907]], "relaxed_in": "r²SCAN", "starting_structure": "a calculated one from the Alexandria database"}, "ground_state": {"method": "r²SCAN", "program": "dft", "energy_above_hull_meV_per_atom": 50, "magnetic_order": "none"}, "notes_on_the_results": {"notes": ["The longitudinal e is largest in size along (x, y, z) = (0.82, 0.00, 0.58), at +0.05 C/m². Of that, 0.00 comes from the electrons with the atoms held, and +0.05 from the atoms' shifts, to which the vibration at 826 cm⁻¹ (80% O and 20% Mo, by kinetic energy) gives +0.13.", "A plate's most nearly longitudinal thickness vibration has a coupling k² of under 0.1%, however the plate is cut. A shear thickness vibration's k² is up to 0.3%, with the normal along a. Its motion is along (x, y, z) = (0.00, 0.00, 1.00), with an e of 0.06 C/m² in size and a stiffness at zero field of 17.7 GPa. The static permittivity along that normal is 6.5.", "In a film that its substrate holds in the plane, the transverse coefficient e₃₁,f, which is the charge on its faces for a stretch in the plane, is up to 0.09 C/m² in size, with the film's normal along (x, y, z) = (0.92, 0.00, 0.39). With that normal, e₃₁,f is −0.09 C/m² for a stretch along (x, y, z) = (−0.39, 0.00, 0.92), against −0.02 for one across that. Of the −0.09, −0.01 comes from the electrons with the atoms held, and −0.08 from the atoms' shifts, to which the vibration at 826 cm⁻¹ (80% O and 20% Mo, by kinetic energy) gives −0.25. The harvesting figure e₃₁,f²/ε is up to 0.13 GPa, with the normal along (x, y, z) = (0.93, 0.00, 0.37), where the film's relative permittivity is 6.8.", "In size, the largest longitudinal d is 1.3 pC/N, along (x, y, z) = (0.82, 0.00, 0.58). The largest voltage coefficient g of a plate with electrodes on its faces, which is d over the free crystal's permittivity, both along its normal, is 20.2 mV m/N, along (x, y, z) = (0.85, 0.00, 0.53). The largest shear coefficient of any cut is 3.3 pC/N in size, with the field along a, and the shear in a plane that contains the field. The crystal isn't polar, so an equal pressure on all sides gives no polarisation.", "No total e here reaches 0.1 C/m², and two programs' values can differ by 0.02 C/m², so e and the figures that follow from it are rough."]}, "run_times": {"this_property": ["r²SCAN DFPT Γ-point phonons, permittivity and Born charges with their ground state (12 atoms, 45 k-points, further k-points of its own for the field's response): 28 s on 16 vCPUs (AMD EPYC).", "r²SCAN single point with Berry-phase polarisation, 5 runs (12 atoms, 4×4×4 k-mesh): 9 to 15 s each on 4 vCPUs (Intel Xeon), summing to 59 s.", "Together these used 11 vCPU-minutes."]}}